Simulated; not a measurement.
{"material": "amorphous Mg₀.₆Ti₀.₄O₁.₄ on GaAs", "family": "amorphous insulators on silicon, germanium and other cubic channels", "design": {"channel": "GaAs", "host": "Mg", "guest": "Ti", "share": 0.4, "nitrogen": 0}, "what": "one cell of amorphous Mg₀.₆Ti₀.₄O₁.₄", "formula": "Mg30Ti20O70", "method": "Quenched from the melt with the learned potential PET-MAD, which also gave the vibrations, and relaxed with its cell in r²SCAN (our DFT code). The gap with vibrations is from one snapshot, so its difference from the gap at rest is noisy. A gap is at Γ. It passes over one filled level for every 20 anions, and up to as many empty ones that are spread over fewer than ten atoms. The optical permittivity is from r²SCAN in VASP.", "check_against_measurements": {"summary": "This method failed its check, against internal photoemission from one group on 12 channels and photoemission from seven groups on silicon. Between channels, a change in the insulator's conduction edge over the channel's valence edge was 0.68 eV off (root mean square), where 0.5 was allowed and predicting no change gives 0.70. A change of insulator was 0.69 eV off for electrons, against 0.64, and 0.87 for holes, against 0.92. Without silica, both were about twice as far off as predicting no change. Against internal photoemission, the conduction edges of insulators other than silica lay 0.5 eV too low on silicon, on average, and 0.5 eV too high on germanium. Barriers for holes were 0.7 eV too high on average, and Al₂O₃'s and HfO₂'s on silicon 0.9 to 2.3 eV too high. Nine of the alloy channels weren't compared, SiGe among them. The channel's gap, which the barrier for electrons subtracts, is unchecked, as are the density, the permittivity and the bonds.", "properties": {}}, "caveats": ["By our own rule, a cell is partly crystallised if its cations' strongest Bragg peak is over half a perfect crystal's. Glassy ones have 0.15 to 0.4 of it, and some lie between.", "The hybrid's gaps of these glasses can miss those of real films by about 2 eV either way. Silica's is 9.9 eV against a measured 8.9 (Afanas'ev and Stesmans, 2000)."], "quench_ps": 14.7, "partly_crystallised": false, "density_g_cm3": 3.258, "optical_permittivity_zz": 3.623, "gap_ev": {"r2scan": 3.85, "hse06": 5.081, "dielectric_dependent_pbe0": 6.116, "dielectric_dependent_pbe0_with_vibrations": 5.979}, "cations": {"Mg": {"anions_around": 4.967, "median_bond_angstrom": 2.035}, "Ti": {"anions_around": 5.05, "median_bond_angstrom": 1.889}}, "largest_force_left_ev_angstrom": 0.057, "structure_from_learned_potential": {"lattice_angstrom": [[11.279, 0.0, 0.0], [0.0, 11.279, 0.0], [0.0, 0.0, 11.279]], "sites_fractional": [["O", 0.3603, 0.6473, 0.4201], ["Mg", 0.3753, 0.0087, 0.1159], ["O", 0.5713, 0.1714, 0.8652], ["O", 0.7821, 0.4474, 0.936], ["Mg", 0.9447, 0.0969, 0.7138], ["O", 0.8476, 0.1431, 0.3274], ["Mg", 0.3009, 0.2718, 0.0495], ["Ti", 0.0744, 0.7122, 0.9597], ["O", 0.7117, 0.5788, 0.5476], ["Mg", 0.0566, 0.8674, 0.7288], ["O", 0.3913, 0.889, 0.4868], ["O", 0.4307, 0.6949, 0.6452], ["O", 0.9823, 0.4911, 0.5609], ["Ti", 0.8451, 0.5093, 0.472], ["O", 0.0864, 0.0393, 0.8068], ["O", 0.8913, 0.2489, 0.7995], ["O", 0.4715, 0.0042, 0.2724], ["O", 0.4506, 0.34, 0.2891], ["Mg", 0.7885, 0.8561, 0.8583], ["Mg", 0.8778, 0.3123, 0.9646], ["O", 0.3962, 0.626, 0.8718], ["O", 0.5116, 0.0222, 0.6584], ["O", 0.594, 0.7767, 0.4782], ["O", 0.0908, 0.2346, 0.3186], ["O", 0.2382, 0.4772, 0.3102], ["Mg", 0.6203, 0.4123, 0.6061], ["Ti", 0.7564, 0.5906, 0.9788], ["Ti", 0.9351, 0.3494, 0.6784], ["Mg", 0.5942, 0.6549, 0.1827], ["Mg", 0.8838, 0.9565, 0.2804], ["O", 0.2243, 0.8522, 0.6621], ["Mg", 0.8057, 0.2357, 0.4759], ["O", 0.7483, 0.1954, 0.9985], ["Mg", 0.7382, 0.742, 0.3861], ["Ti", 0.9184, 0.6435, 0.19], ["O", 0.5785, 0.5373, 0.3194], ["O", 0.1296, 0.618, 0.8427], ["Mg", 0.521, 0.6215, 0.4956], ["O", 0.9623, 0.7056, 0.6778], ["Ti", 0.6255, 0.9273, 0.1255], ["O", 0.2311, 0.7972, 0.9497], ["O", 0.2039, 0.6101, 0.6013], ["O", 0.7273, 0.8503, 0.6711], ["Ti", 0.5298, 0.9069, 0.3903], ["O", 0.2503, 0.8962, 0.1773], ["Ti", 0.2207, 0.1252, 0.8468], ["O", 0.542, 0.266, 0.6633], ["Mg", 0.3688, 0.295, 0.6166], ["O", 0.4688, 0.3338, 0.0032], ["Mg", 0.4638, 0.0336, 0.8309], ["Mg", 0.7817, 0.6801, 0.6787], ["O", 0.8362, 0.385, 0.371], ["O", 0.955, 0.9592, 0.6076], ["O", 0.9454, 0.7986, 0.212], ["O", 0.4768, 0.8613, 0.8167], ["Mg", 0.4035, 0.5246, 0.2948], ["Mg", 0.7384, 0.1474, 0.8194], ["O", 0.6333, 0.2873, 0.4505], ["O", 0.6571, 0.2705, 0.1907], ["O", 0.3699, 0.617, 0.1496], ["O", 0.1818, 0.2618, 0.9167], ["O", 0.0578, 0.9859, 0.3136], ["Mg", 0.9728, 0.3549, 0.2663], ["Ti", 0.2836, 0.757, 0.5191], ["O", 0.3145, 0.1458, 0.7191], ["O", 0.8444, 0.0161, 0.8416], ["O", 0.0427, 0.4358, 0.7666], ["Ti", 0.7891, 0.9543, 0.5629], ["Ti", 0.1263, 0.098, 0.2174], ["O", 0.1446, 0.6894, 0.13], ["Mg", 0.4972, 0.3262, 0.8224], ["Mg", 0.9827, 0.0013, 0.9458], ["Mg", 0.4083, 0.1678, 0.3168], ["O", 0.5411, 0.0698, 0.0733], ["O", 0.765, 0.619, 0.1564], ["O", 0.4443, 0.4679, 0.5581], ["O", 0.9896, 0.8323, 0.8955], ["Ti", 0.5667, 0.1388, 0.564], ["O", 0.1816, 0.0785, 0.506], ["O", 0.4569, 0.8389, 0.0731], ["Mg", 0.5393, 0.8428, 0.6507], ["Ti", 0.797, 0.1785, 0.1805], ["O", 0.5883, 0.6007, 0.0191], ["Mg", 0.3249, 0.7751, 0.7948], ["Ti", 0.309, 0.7732, 0.0907], ["O", 0.0252, 0.506, 0.2049], ["O", 0.765, 0.0099, 0.1601], ["O", 0.9138, 0.2768, 0.1291], ["Ti", 0.4285, 0.545, 0.7281], ["O", 0.5687, 0.4838, 0.764], ["O", 0.244, 0.4444, 0.0453], ["O", 0.3302, 0.0675, 0.9503], ["O", 0.3403, 0.4064, 0.7699], ["O", 0.8311, 0.8821, 0.4266], ["O", 0.4211, 0.1577, 0.4893], ["O", 0.9855, 0.2271, 0.5761], ["O", 0.9368, 0.6329, 0.0167], ["Mg", 0.43, 0.517, 0.008], ["Mg", 0.0766, 0.9395, 0.4825], ["Mg", 0.5428, 0.7492, 0.9289], ["Ti", 0.1239, 0.2214, 0.481], ["O", 0.6783, 0.8538, 0.9988], ["O", 0.7432, 0.6859, 0.8458], ["O", 0.1576, 0.795, 0.428], ["O", 0.624, 0.8163, 0.2563], ["O", 0.8699, 0.6266, 0.3644], ["O", 0.2841, 0.1527, 0.1858], ["O", 0.6342, 0.0096, 0.4591], ["Mg", 0.2716, 0.4966, 0.487], ["Mg", 0.3315, 0.0252, 0.5867], ["O", 0.7588, 0.116, 0.6134], ["O", 0.2217, 0.3333, 0.5296], ["Mg", 0.1912, 0.4313, 0.867], ["Ti", 0.5886, 0.2128, 0.0252], ["Mg", 0.115, 0.8224, 0.2598], ["Ti", 0.6024, 0.3682, 0.3156], ["Ti", 0.1862, 0.5294, 0.1718], ["Ti", 0.066, 0.5861, 0.6805], ["O", 0.0475, 0.0738, 0.0879], ["O", 0.7936, 0.3742, 0.6093]]}, "structure_after_r2scan": {"lattice_angstrom": [[11.1, 0.127, 0.119], [0.127, 11.349, -0.004], [0.119, -0.004, 11.359]], "sites_fractional": [["O", 0.3619, 0.6476, 0.4225], ["Mg", 0.3774, 0.01, 0.1088], ["O", 0.5719, 0.1715, 0.8638], ["O", 0.7891, 0.4503, 0.934], ["Mg", 0.9513, 0.0971, 0.7137], ["O", 0.8456, 0.1467, 0.3213], ["Mg", 0.2977, 0.278, 0.0543], ["Ti", 0.0739, 0.7133, 0.961], ["O", 0.7073, 0.5729, 0.5531], ["Mg", 0.0577, 0.8664, 0.7316], ["O", 0.3917, 0.8881, 0.488], ["O", 0.4349, 0.6935, 0.6453], ["O", 0.9806, 0.4928, 0.5651], ["Ti", 0.8444, 0.5083, 0.4731], ["O", 0.0872, 0.0387, 0.8118], ["O", 0.8962, 0.2474, 0.7948], ["O", 0.4786, 1.0, 0.2668], ["O", 0.4478, 0.3391, 0.2902], ["Mg", 0.7864, 0.8561, 0.8567], ["Mg", 0.8861, 0.313, 0.9582], ["O", 0.4, 0.6254, 0.8712], ["O", 0.503, 0.0217, 0.6596], ["O", 0.6, 0.7745, 0.4728], ["O", 0.0964, 0.2243, 0.3136], ["O", 0.2365, 0.4823, 0.311], ["Mg", 0.6174, 0.4064, 0.6041], ["Ti", 0.7595, 0.5904, 0.9817], ["Ti", 0.938, 0.3485, 0.6728], ["Mg", 0.5982, 0.6557, 0.1882], ["Mg", 0.8796, 0.9659, 0.2816], ["O", 0.2279, 0.8487, 0.6671], ["Mg", 0.809, 0.2351, 0.474], ["O", 0.753, 0.1999, 0.9937], ["Mg", 0.7519, 0.7549, 0.3792], ["Ti", 0.9193, 0.6425, 0.1911], ["O", 0.5782, 0.5341, 0.3189], ["O", 0.1289, 0.6174, 0.8445], ["Mg", 0.5257, 0.6201, 0.4951], ["O", 0.9577, 0.7052, 0.6854], ["Ti", 0.6286, 0.9331, 0.1291], ["O", 0.2324, 0.7943, 0.9536], ["O", 0.2022, 0.6108, 0.6035], ["O", 0.7257, 0.8474, 0.6712], ["Ti", 0.5311, 0.9051, 0.3909], ["O", 0.2373, 0.9105, 0.1765], ["Ti", 0.2188, 0.1282, 0.8482], ["O", 0.5359, 0.2626, 0.6617], ["Mg", 0.3623, 0.2982, 0.616], ["O", 0.4676, 0.3355, 0.002], ["Mg", 0.474, 0.0274, 0.8348], ["Mg", 0.7762, 0.6752, 0.6826], ["O", 0.846, 0.3833, 0.3746], ["O", 0.9573, 0.9577, 0.6141], ["O", 0.9317, 0.7982, 0.2208], ["O", 0.4843, 0.8572, 0.8172], ["Mg", 0.4029, 0.5287, 0.2958], ["Mg", 0.7407, 0.1526, 0.8136], ["O", 0.6335, 0.2862, 0.4491], ["O", 0.6576, 0.2722, 0.1876], ["O", 0.3642, 0.6221, 0.1517], ["O", 0.1788, 0.2633, 0.925], ["O", 0.0522, 0.9843, 0.315], ["Mg", 0.9807, 0.3508, 0.2628], ["Ti", 0.2825, 0.7571, 0.5227], ["O", 0.2992, 0.1556, 0.7132], ["O", 0.8411, 0.0155, 0.8376], ["O", 0.0407, 0.435, 0.7675], ["Ti", 0.7907, 0.9545, 0.5693], ["Ti", 0.1341, 0.0795, 0.2115], ["O", 0.1369, 0.6953, 0.1362], ["Mg", 0.4906, 0.323, 0.8208], ["Mg", 0.9761, 0.0025, 0.9467], ["Mg", 0.4109, 0.1652, 0.312], ["O", 0.5421, 0.0731, 0.07], ["O", 0.7669, 0.6099, 0.1588], ["O", 0.4428, 0.4673, 0.5586], ["O", 0.9887, 0.8335, 0.8976], ["Ti", 0.5633, 0.1358, 0.5635], ["O", 0.1813, 0.0729, 0.5019], ["O", 0.4513, 0.8406, 0.0751], ["Mg", 0.5386, 0.8419, 0.648], ["Ti", 0.8028, 0.1829, 0.1738], ["O", 0.5885, 0.6018, 0.0257], ["Mg", 0.3306, 0.7754, 0.7977], ["Ti", 0.3041, 0.7787, 0.0951], ["O", 0.0259, 0.5048, 0.2029], ["O", 0.7684, 0.0142, 0.155], ["O", 0.9184, 0.2823, 0.1237], ["Ti", 0.4284, 0.5435, 0.7281], ["O", 0.5679, 0.4758, 0.7635], ["O", 0.2448, 0.4503, 0.0453], ["O", 0.3321, 0.0617, 0.9417], ["O", 0.3355, 0.4084, 0.7695], ["O", 0.841, 0.89, 0.4312], ["O", 0.4207, 0.1552, 0.4845], ["O", 0.9857, 0.2239, 0.5695], ["O", 0.9364, 0.636, 0.0181], ["Mg", 0.4304, 0.5205, 0.0082], ["Mg", 0.0696, 0.9408, 0.4806], ["Mg", 0.5496, 0.7467, 0.9295], ["Ti", 0.127, 0.2173, 0.473], ["O", 0.6784, 0.8562, 0.0022], ["O", 0.7371, 0.687, 0.8503], ["O", 0.1562, 0.7958, 0.4312], ["O", 0.6308, 0.8178, 0.2549], ["O", 0.8707, 0.6249, 0.3674], ["O", 0.2896, 0.1521, 0.1799], ["O", 0.6337, 0.0056, 0.4613], ["Mg", 0.2692, 0.4971, 0.4873], ["Mg", 0.3289, 0.0273, 0.5877], ["O", 0.7558, 0.1151, 0.6123], ["O", 0.219, 0.3333, 0.5217], ["Mg", 0.187, 0.4309, 0.87], ["Ti", 0.5905, 0.2148, 0.022], ["Mg", 0.1055, 0.8217, 0.2654], ["Ti", 0.6007, 0.3659, 0.3155], ["Ti", 0.1876, 0.5352, 0.1731], ["Ti", 0.0631, 0.5848, 0.6852], ["O", 0.0433, 0.0683, 0.0899], ["O", 0.7932, 0.3684, 0.609]]}, "run_times": ["r²SCAN and HSE06 on the channel's crystal in our DFT code (8 atoms): 46 s on 16 vCPUs (Intel Xeon).", "melt, quench and vibrations of the glass with PET-MAD, 6 runs (120 atoms): 4,976 to 8,808 s each on 4 vCPUs (AMD EPYC).", "r²SCAN relaxation of the glass in our DFT code, 6 runs (120 atoms): 245 to 860 s each on 16 vCPUs (AMD EPYC, Intel Xeon).", "levels of the glass in our DFT code, once with HSE06 and twice with dielectric-dependent PBE0, 6 runs (120 atoms): 356 to 1,437 s each on 16 vCPUs (AMD EPYC, Intel Xeon).", "melt and quench of the insulator on the channel with PET-MAD, 10 runs (244 atoms): 561 to 2,334 s each on 16 vCPUs (AMD EPYC, Intel Xeon).", "r²SCAN relaxation of the stack in our DFT code, 10 runs (244 atoms): 209 to 630 s each on 16 vCPUs (AMD EPYC, Intel Xeon)."]}